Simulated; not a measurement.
{"material": "amorphous SiO₂/largely crystalline HfO₂ with an oxide layer of 50% Ga and 50% In", "family": "dipole layers between amorphous silica and largely crystalline hafnia", "design": {"dopant": "Ga", "codopant": "In", "share": 50}, "added_cations_1e14_per_cm2": {"Ga": 3.63, "In": 3.63}, "method": "Learned potentials made this structure. NEP89 quenched the two films, and PET-MAD relaxed them, and then, with every mass set to 25 u, melted the middle of the stack at 5000 K, held it at 3200 K for 4.5 ps, cooled it to 1400 K in 9 ps and then to 100 K, and relaxed it. r²SCAN at 500 eV (PAW, Γ point, dipole correction) then relaxed it for up to 12 steps, towards 0.12 eV/Å. Atoms tagged 0 stayed where the potentials put them, and those tagged 2 moved as one body. The undoped stacks' and crystalline oxides' values were calculated beforehand in the DFT code, with the same PAW files. A threshold shift is the vacuum step of a blank, which is the same stack with a layer of HfO₂, less this stack's.", "check_against_measurements": "This method missed its check: for six elements, differences between mean shifts were 0.32 V off, where 0.25 was allowed and predicting no change gives 0.44. That supports a large change's direction, and not its size. The other quantities are unchecked. No measured shift was compared for Ga. No measured shift was compared for In.", "limits": "There is no silicon channel, gate metal or fixed charge, and the layer was put at the interface by hand. The potentials have no explicit long-range electrostatics. PET-MAD's energies favour large dipoles more than r²SCAN's do, so it probably exaggerates differences between layers. The slab's free faces can set its gap. The melt's height is fixed by an assumed volume for each oxide, which the added thickness mostly repeats.", "note": "This is one small glass. Its step scatters from glass to glass by 0.6 to 1.2 V, depending on the layer, so only the mean of many is a prediction. A state's shares are as the DFT code divides it among the atoms, and another division would give other shares.", "zero_of_the_shifts": "The blank only adds HfO₂ to HfO₂, which should shift nothing, yet its vacuum step lies 0.26 ± 0.05 V from that of the stack with no layer, for an unknown cause. So the zero of these shifts is unsure by about that much, and those from the blank were mostly more negative than the measured ones. This layer's mean shift is negative from the blank and positive from the stack with no layer, so the calculation doesn't show which way it moves a threshold.", "threshold_shift_of_all_cells_V": {"mean": -0.091, "standard_error": 0.069, "cells": 128, "mean_from_the_stack_with_no_layer": 0.173}, "r2SCAN": {"vacuum_step_hafnia_less_silica_eV": -1.428, "slab_gap_eV": 3.15, "highest_filled_state_shares": {"O": 0.96, "Si": 0.0, "Hf": 0.04, "In": 0.0, "Ga": 0.0}, "lowest_empty_state_shares": {"O": 0.55, "Si": 0.0, "Hf": 0.11, "In": 0.31, "Ga": 0.03}, "threshold_shift_V": 0.544, "largest_force_left_eV_per_angstrom": 0.109, "dopants": {"Ga": {"effective_coordination_number": 4.56, "oxygen_bond_angstrom": 1.915, "share_of_its_oxygens_on_Si": 0.07, "share_of_its_oxygens_on_Hf": 0.93}, "In": {"effective_coordination_number": 5.14, "oxygen_bond_angstrom": 2.164, "share_of_its_oxygens_on_Si": 0.06, "share_of_its_oxygens_on_Hf": 0.94}}, "Si_O_Si_bridges": 45, "oxygens_on_one_Si": 7, "O_O_bonds": 0}, "structure_from_the_learned_potentials": {"cell_angstrom": [10.5, 10.5, 28.0], "elements": "O Si O O O O Si O O O Si O O Si O O Si Si Si O O Si O O O Si Si O Si O O O Si O O Si Si O O Si O Si O Si O O O O Si Si O O Si O O Si O O Si O O O O O O O Si O O O Si O O O Hf O O O O O Hf O O Hf O O Hf O O O Hf O O O Hf O O O Hf O Hf O O O O O O O O O O O Hf O O Hf Hf Hf O O Hf O O Hf Hf Hf Hf Hf Hf Hf O O O Hf Hf Hf O O O O O O Hf O O In Ga In Ga O O In O In O O O Ga O O O O Ga O", "tags": "01001000101100110111010010110011010010011000100000010010000101110110111111221222111211221221211221211122211212222211212222212122211111112111121211111111111111111111", "positions_angstrom": [[7.891, 5.193, 6.235], [9.294, 1.964, 10.593], [6.822, 0.282, 7.964], [1.609, 0.13, 7.915], [2.095, 1.39, 10.077], [0.536, 1.276, 5.793], [8.693, 3.921, 6.899], [8.406, 7.182, 7.936], [3.533, 9.204, 11.908], [0.491, 7.145, 7.828], [8.754, 4.822, 9.956], [8.976, 0.237, 11.069], [2.058, 3.404, 5.285], [9.74, 7.282, 8.875], [9.747, 6.12, 9.998], [7.152, 8.994, 9.795], [4.563, 2.6, 8.173], [2.212, 8.54, 11.16], [3.407, 4.933, 11.643], [7.267, 5.345, 10.278], [5.439, 8.671, 7.668], [8.524, 9.257, 10.58], [3.94, 5.146, 5.146], [1.858, 6.798, 5.555], [2.876, 5.54, 10.217], [4.308, 0.776, 5.845], [5.929, 6.024, 10.797], [1.016, 9.601, 11.278], [6.03, 9.64, 8.818], [7.02, 7.79, 5.762], [6.963, 8.242, 14.246], [4.179, 1.258, 11.753], [7.302, 1.797, 8.231], [9.693, 8.706, 9.603], [4.41, 7.724, 5.4], [0.564, 7.515, 6.232], [7.449, 7.535, 12.842], [9.622, 7.086, 5.604], [4.414, 2.258, 5.096], [3.255, 2.158, 10.827], [0.402, 4.835, 13.635], [1.221, 1.483, 8.717], [6.127, 2.892, 8.271], [3.434, 6.524, 5.882], [2.673, 8.134, 14.78], [3.928, 3.719, 7.219], [5.436, 10.142, 5.487], [4.317, 1.161, 7.436], [8.194, 6.815, 6.356], [3.628, 3.622, 5.63], [8.135, 2.38, 6.947], [1.668, 7.314, 12.072], [0.884, 2.815, 6.214], [3.536, 6.479, 7.492], [10.249, 1.66, 9.289], [1.424, 10.497, 6.293], [8.848, 4.271, 8.459], [2.868, 0.084, 5.557], [5.616, 8.594, 6.051], [7.856, 1.894, 9.74], [0.703, 9.109, 5.974], [6.2, 7.207, 11.867], [2.674, 3.42, 11.756], [4.925, 10.158, 9.877], [10.112, 3.799, 6.126], [4.06, 2.878, 9.657], [3.504, 6.676, 9.148], [1.507, 2.741, 7.73], [5.074, 6.68, 9.584], [8.542, 8.457, 12.018], [4.742, 10.241, 11.509], [2.704, 8.013, 9.671], [10.022, 5.167, 16.573], [4.593, 8.22, 17.605], [10.172, 0.448, 21.375], [8.424, 9.832, 21.088], [10.242, 8.921, 19.252], [6.672, 9.51, 22.899], [8.423, 7.108, 20.896], [8.419, 1.858, 20.888], [1.181, 4.917, 17.69], [2.268, 3.266, 17.414], [2.76, 3.157, 14.709], [4.921, 8.362, 22.477], [10.286, 3.403, 18.322], [6.426, 9.614, 16.464], [1.42, 8.364, 22.48], [1.42, 4.585, 21.09], [4.928, 3.588, 15.806], [4.921, 9.833, 21.085], [8.42, 3.109, 22.474], [7.395, 5.985, 18.895], [8.422, 4.583, 21.088], [8.126, 3.533, 14.499], [8.572, 4.611, 17.96], [3.172, 1.817, 22.844], [3.176, 7.068, 22.853], [2.349, 6.496, 18.445], [6.671, 5.697, 21.379], [10.098, 5.973, 19.091], [1.213, 2.923, 13.488], [2.235, 0.828, 16.224], [4.919, 4.584, 21.089], [6.668, 7.069, 22.847], [6.67, 1.817, 22.842], [0.003, 2.366, 15.019], [8.104, 6.142, 13.257], [4.917, 7.109, 20.893], [10.234, 7.149, 14.776], [4.919, 1.858, 20.888], [10.167, 1.816, 22.847], [1.42, 9.834, 21.087], [3.17, 0.448, 21.373], [1.418, 7.111, 20.898], [3.144, 5.453, 13.198], [4.875, 10.08, 18.326], [8.422, 8.361, 22.479], [9.164, 5.324, 14.672], [3.17, 9.51, 22.9], [1.417, 1.861, 20.89], [4.92, 3.109, 22.474], [10.173, 9.508, 22.903], [10.168, 7.066, 22.856], [1.65, 8.473, 19.155], [10.17, 5.699, 21.382], [8.817, 7.533, 18.949], [1.419, 3.111, 22.476], [6.673, 0.446, 21.372], [3.17, 5.699, 21.381], [2.56, 10.233, 14.594], [0.518, 9.672, 14.416], [2.168, 5.636, 15.845], [1.445, 8.56, 17.152], [1.459, 6.675, 13.89], [6.428, 10.273, 14.411], [3.141, 7.332, 16.605], [6.67, 4.257, 22.902], [4.691, 1.246, 17.401], [4.483, 0.094, 14.583], [9.491, 0.455, 16.834], [7.516, 2.989, 17.528], [10.17, 4.256, 22.904], [10.42, 10.492, 12.664], [3.169, 4.257, 22.904], [9.225, 3.632, 10.902], [10.08, 8.929, 16.068], [3.566, 2.285, 16.374], [0.567, 1.869, 17.054], [3.773, 4.805, 14.965], [8.499, 7.943, 17.039], [5.018, 4.88, 11.535], [6.496, 7.398, 16.248], [6.999, 1.518, 15.464], [7.496, 0.831, 17.461], [10.265, 1.936, 12.081], [8.56, 0.239, 13.818], [6.051, 10.086, 12.403], [6.743, 3.504, 15.832], [4.705, 6.35, 15.678], [7.492, 5.367, 16.178], [1.778, 0.961, 13.207], [3.04, 9.96, 19.242], [8.758, 1.798, 14.71], [6.652, 0.029, 19.179]]}, "structure_after_r2SCAN": {"cell_angstrom": [10.5, 10.5, 28.0], "elements": "O Si O O O O Si O O O Si O O Si O O Si Si Si O O Si O O O Si Si O Si O O O Si O O Si Si O O Si O Si O Si O O O O Si Si O O Si O O Si O O Si O O O O O O O Si O O O Si O O O Hf O O O O O Hf O O Hf O O Hf O O O Hf O O O Hf O O O Hf O Hf O O O O O O O O O O O Hf O O Hf Hf Hf O O Hf O O Hf Hf Hf Hf Hf Hf Hf O O O Hf Hf Hf O O O O O O Hf O O In Ga In Ga O O In O In O O O Ga O O O O Ga O", "tags": "01001000101100110111010010110011010010011000100000010010000101110110111111221222111211221221211221211122211212222211212222212122211111112111121211111111111111111111", "positions_angstrom": [[7.891, 5.193, 6.235], [9.285, 1.932, 10.596], [6.822, 0.282, 7.964], [1.609, 0.13, 7.915], [2.1, 1.342, 10.075], [0.536, 1.276, 5.793], [8.693, 3.921, 6.899], [8.406, 7.182, 7.936], [3.555, 9.239, 11.961], [0.491, 7.145, 7.828], [8.815, 4.804, 9.958], [8.98, 0.199, 11.036], [2.058, 3.404, 5.285], [9.74, 7.282, 8.875], [9.784, 6.118, 9.997], [7.133, 8.964, 9.785], [4.563, 2.6, 8.173], [2.294, 8.506, 11.123], [3.443, 4.853, 11.555], [7.33, 5.299, 10.3], [5.439, 8.671, 7.668], [8.508, 9.231, 10.553], [3.94, 5.146, 5.146], [1.858, 6.798, 5.555], [2.907, 5.496, 10.154], [4.308, 0.776, 5.845], [5.964, 5.938, 10.768], [1.063, 9.518, 11.153], [6.03, 9.64, 8.818], [7.02, 7.79, 5.762], [7.012, 8.13, 14.197], [4.235, 1.251, 11.756], [7.302, 1.797, 8.231], [9.678, 8.714, 9.568], [4.41, 7.724, 5.4], [0.564, 7.515, 6.232], [7.486, 7.438, 12.785], [9.622, 7.086, 5.604], [4.414, 2.258, 5.096], [3.273, 2.097, 10.811], [0.515, 4.732, 13.506], [1.221, 1.483, 8.717], [6.127, 2.892, 8.271], [3.434, 6.524, 5.882], [2.897, 7.996, 14.663], [3.928, 3.719, 7.219], [5.436, 10.142, 5.487], [4.317, 1.161, 7.436], [8.194, 6.815, 6.356], [3.628, 3.622, 5.63], [8.135, 2.38, 6.947], [1.786, 7.268, 12.022], [0.884, 2.815, 6.214], [3.536, 6.479, 7.492], [10.256, 1.64, 9.304], [1.424, 10.497, 6.293], [8.848, 4.271, 8.459], [2.868, 0.084, 5.557], [5.616, 8.594, 6.051], [7.848, 1.892, 9.748], [0.703, 9.109, 5.974], [6.2, 7.111, 11.858], [2.67, 3.366, 11.691], [4.92, 10.152, 9.875], [10.112, 3.799, 6.126], [4.062, 2.841, 9.654], [3.567, 6.637, 9.123], [1.507, 2.741, 7.73], [5.139, 6.591, 9.537], [8.548, 8.385, 11.956], [4.802, 10.238, 11.507], [2.85, 8.005, 9.668], [10.212, 4.904, 16.394], [5.003, 7.908, 17.346], [10.54, 0.092, 21.184], [8.793, 9.475, 20.897], [10.558, 8.659, 19.138], [7.041, 9.153, 22.709], [8.791, 6.752, 20.705], [8.788, 1.502, 20.698], [1.406, 4.713, 17.504], [2.464, 3.052, 17.225], [2.88, 2.995, 14.553], [5.289, 8.006, 22.286], [10.514, 3.194, 18.194], [6.638, 9.569, 16.383], [1.789, 8.008, 22.29], [1.789, 4.229, 20.9], [5.081, 3.342, 15.633], [5.289, 9.476, 20.895], [8.789, 2.753, 22.284], [7.663, 5.726, 18.804], [8.79, 4.227, 20.898], [8.153, 3.477, 14.206], [8.817, 4.384, 17.836], [3.541, 1.461, 22.654], [3.544, 6.712, 22.662], [2.683, 6.221, 18.254], [7.04, 5.341, 21.189], [10.407, 5.762, 18.88], [1.284, 2.82, 13.428], [2.38, 0.625, 15.987], [5.287, 4.228, 20.898], [7.036, 6.713, 22.657], [7.039, 1.461, 22.652], [0.041, 2.237, 14.928], [8.203, 6.077, 13.178], [5.286, 6.753, 20.702], [10.355, 6.99, 14.717], [5.287, 1.502, 20.698], [10.536, 1.46, 22.657], [1.789, 9.477, 20.897], [3.539, 0.092, 21.183], [1.786, 6.755, 20.708], [3.229, 5.361, 13.101], [5.246, 9.838, 18.082], [8.791, 8.005, 22.288], [9.293, 5.196, 14.54], [3.538, 9.154, 22.71], [1.786, 1.504, 20.7], [5.288, 2.753, 22.284], [10.541, 9.152, 22.713], [10.537, 6.71, 22.666], [1.959, 8.144, 19.001], [10.539, 5.343, 21.192], [9.103, 7.333, 18.817], [1.788, 2.755, 22.286], [7.041, 0.09, 21.182], [3.538, 5.343, 21.19], [2.736, 10.067, 14.336], [0.7, 9.428, 14.23], [2.334, 5.479, 15.682], [1.67, 8.244, 17.011], [1.595, 6.579, 13.825], [6.571, 10.174, 14.364], [3.418, 7.102, 16.435], [7.039, 3.901, 22.712], [4.818, 1.029, 17.318], [4.631, 0.055, 14.513], [9.823, 0.136, 16.91], [7.717, 2.8, 17.389], [10.539, 3.9, 22.714], [10.499, 10.366, 12.586], [3.537, 3.901, 22.714], [9.3, 3.603, 10.883], [10.319, 8.749, 15.987], [3.751, 2.03, 16.207], [0.756, 1.666, 16.897], [3.933, 4.582, 14.795], [8.668, 7.734, 16.929], [5.052, 4.764, 11.444], [6.694, 7.156, 16.148], [7.224, 1.425, 15.316], [7.846, 0.681, 17.313], [10.161, 1.874, 12.16], [8.69, 0.061, 13.753], [6.142, 10.044, 12.338], [6.897, 3.345, 15.703], [4.894, 6.078, 15.442], [7.66, 5.163, 16.073], [1.806, 0.862, 13.056], [3.426, 9.52, 19.028], [8.833, 1.79, 14.294], [6.988, -0.208, 18.999]]}, "run_times": ["melt and quench of 2 cells with the learned potential PET-MAD, 64 runs (164 atoms): 2,065 to 4,685 s each on 4 vCPUs (AMD EPYC, Intel Xeon).", "r²SCAN relaxation, 128 runs (164 atoms): 97 to 764 s each on 16 vCPUs (AMD EPYC, Intel Xeon).", "HSE06 single point, 4 runs (164 atoms): 404 to 773 s each on 16 vCPUs (AMD EPYC, Intel Xeon)."]}